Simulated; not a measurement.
{"formula": "Hf3Pd12Al", "space_group": "P4/mmm", "property": "relaxed structure and formation energy", "method": {"name": "r²SCAN", "program": "dft", "known_error": "On alloys and other crystals with few anions or none in our tests, it missed measured formation enthalpies by 0.05 eV per atom and volumes by 1.5% on average. Its competing phases and elements may have used any of our builds. Put on one zero, their energies agreed within 0.13 meV per atom in nine of ten, but about one magnetic run in fifty ended in another state."}, "notes": ["A learned potential took the relaxation's first steps, and DFT finished it. No distortion of lower symmetry was looked for, except any that an order of spins or orbitals brings, so the crystal may be unstable against one.", "The values with spin–orbit coupling rest on a further run, with no atom moved. All the others leave it out.", "The hull is built from a list of measured and predicted phases of these elements, in the same method. Most of those were relaxed by a learned potential and then loosely by DFT, which in a few left the potential's cell as it was.", "In our tests the cohesive energies of 22 transition metals missed by 0.4 eV per atom on average, and a compound carries its elements' errors in proportion.", "The states at the Fermi level are averaged over about 0.1 eV.", "A label such as Hf1 counts that element's sites, in the structure's order.", "The formation energy is relative to hcp Hf, fcc Pd (ferromagnetic in r²SCAN, unlike the real metal; the moments lower that metal by about 10 meV per Pd atom) and fcc Al.", "Our list of phases has no other structure of this formula, so none was compared."], "structure": {"cell": {"a": 3.963, "c": 15.756}, "sites": [["Hf", "1a", 0, 0, 0], ["Hf", "2g", 0, 0, 0.2569], ["Pd", "1c", 0.5, 0.5, 0], ["Pd", "1d", 0.5, 0.5, 0.5], ["Pd", "2h", 0.5, 0.5, 0.2522], ["Pd", "4i", 0, 0.5, 0.1261], ["Pd", "4i", 0, 0.5, 0.3791], ["Al", "1b", 0, 0, 0.5]], "relaxed_in": "r²SCAN", "before_relaxation": {"source": "a calculated one from the Alexandria database", "space_group": "P4/mmm", "cell": {"a": 3.991, "c": 15.916}, "sites": [["Hf", "1a", 0, 0, 0], ["Hf", "2g", 0, 0, 0.2567], ["Pd", "1c", 0.5, 0.5, 0], ["Pd", "1d", 0.5, 0.5, 0.5], ["Pd", "2h", 0.5, 0.5, 0.2518], ["Pd", "4i", 0, 0.5, 0.1258], ["Pd", "4i", 0, 0.5, 0.3785], ["Al", "1b", 0, 0, 0.5]]}}, "values": {"formation_energy_eV_per_atom": -0.835, "energy_above_hull_meV_per_atom": 0, "cohesive_energy_eV_per_atom": 5.33, "band_gap_eV": 0.0, "states_at_fermi_level_per_eV_per_atom": 0.11, "unenhanced_sommerfeld_coefficient_mJ_per_K2_per_mol_of_atoms": 0.26, "density_g_per_cm3": 12.35, "volume_Å3_per_atom": 15.46, "magnetic_order": "none", "formation_energy_with_spin_orbit_eV_per_atom": -0.833, "band_gap_with_spin_orbit_eV": 0.0, "states_at_fermi_level_with_spin_orbit_per_eV_per_atom": 0.11, "dimensions_of_bonding": 3, "is_polar": false, "nearest_neighbours_Å": {"Pd–Al": 2.75, "Pd–Pd": 2.75, "Hf–Pd": 2.76}, "neighbours": {"Hf1 and Hf2": "12 Pd at 2.76 to 2.86 Å [cuboctahedron]", "Pd1 and Pd3": "4 Hf at 2.80 Å and 8 Pd at 2.81 Å [cuboctahedron]", "Pd2": "8 Pd at 2.75 Å and 4 Al at 2.80 Å [cuboctahedron]", "Pd4": "8 Pd (4 at 2.80 and 4 at 2.81 Å) and 4 Hf (2 at 2.81 and 2 at 2.86 Å) [cuboctahedron]", "Pd5": "8 Pd (2 at 2.75, 4 at 2.80 and 2 at 2.81 Å), 2 Al at 2.75 Å and 2 Hf at 2.76 Å [cuboctahedron]", "Al": "12 Pd (8 at 2.75 and 4 at 2.80 Å) [cuboctahedron]"}, "shortest_distances_of_other_pairs_Å": {"Hf–Al": 3.83, "Hf–Hf": 3.96, "Al–Al": 3.96}, "lowest_mixture_of_other_formulas": [{"formula": "Hf4Pd15Al", "space_group": "P4/mmm", "share_of_atoms": 0.625, "formation_energy_eV_per_atom": -0.845, "structure_is_by_analogy": true}, {"formula": "Hf2Pd9Al", "space_group": "P4/mmm", "share_of_atoms": 0.375, "formation_energy_eV_per_atom": -0.813, "structure_is_by_analogy": true}], "energy_above_that_mixture_meV_per_atom": -1}, "notes_on_the_results": {"notes": ["The relaxed crystal is itself among the listed phases, one from Alexandria.", "No lower state came from starting with parallel spins."]}, "run_times": {"relaxation_and_ground_state": ["The learned potential PET-MAD, first guess at the structure, which DFT may not use (16 atoms): 18 s on 4 vCPUs (AMD EPYC).", "r²SCAN single point, 2 runs (16 atoms): 29 s (32 k-points, spin-polarised) and 33 s (243 k-points, light settings) on 4 vCPUs (Intel Xeon).", "r²SCAN single point, 3 runs (16 atoms): from 8 s (243 k-points, spin-polarised, light settings) to 38 s (864 k-points) on 16 vCPUs, summing to 57 s.", "r²SCAN relaxation (16 atoms, 196 k-points, 5 steps): 9 s on 16 vCPUs (AMD EPYC).", "r²SCAN single point with band energies (16 atoms, 196 k-points, bands at 111 k-points): 15 s on 16 vCPUs (AMD EPYC).", "r²SCAN single point with density of states (16 atoms, 98 k-points, 784-point k-mesh for the density of states): 9 s on 16 vCPUs (AMD EPYC).", "r²SCAN+SOC single point with density of states (16 atoms, 98 k-points, 784-point k-mesh for the density of states): 31 s on 16 vCPUs (AMD EPYC).", "Together these used 38 vCPU-minutes."]}}